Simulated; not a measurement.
{"material": "Hf0.5Zr0.5O2 with Se on 6.25% of the anion sites, stress-free", "series": ["Hf0.5Zr0.5O2 with n Se on anion sites, in a cell of 32 formula units, stress-free: the number n changes", "Fluorite oxides with 4 Se on anion sites, in a cell of 32 formula units, stress-free: the host changes"], "method": "Plane-wave PAW DFT in our DFT code, with static nuclei, in a neutral periodic cell of 32 formula units, Hf16Zr16O60Se4. Structures were searched with the learned potential PET-MAD, which also proposed the steps, and relaxed on r²SCAN+rVV10's forces at the k-point (¼, ¼, ¼). Values in r²SCAN, PBEsol and LDA are each relaxed again in that functional, on its own lattice, and HSE06's are single points on the r²SCAN+rVV10 structures. Energies, gaps and charges are taken on four k-points that include Γ, after a search for lower electronic states, which also tries spin in the main method, and in the others if the gap is narrow. A gap is between the last filled and the first empty level there, a defect's included. The smooth cutoff is centred at 570 eV, or 510 eV in HSE06. The cell's edges are free and its angles held, but for the monoclinic phase's own. The polar phase's long axis is a, its polar and spacer layers alternate along b, and its polar axis is c. Space groups are those of the pure oxides. Each phase was tested for a plateau by relaxing its atoms further, towards 0.001 eV/Å, and then its cell if they moved, and any fall of over 0.5 meV per formula unit was kept. The cations are in one fixed quasi-random arrangement. Coordinations are Hoppe's effective ones, with their weighted bond lengths. PET-MAD tried each compensating vacancy or guest anion on each site in turn, separately in each stress-free phase. The search for the tetragonal phase leans against forms in which Hf and Zr lose their eighth bond, and of two searches for a sevenfold phase, one that keeps it whole is preferred to one that half collapses. Two cells' levels are lined up by the mean electrostatic potential at their O atoms. There is no vibrational, surface or interface energy.", "known_errors": ["The checks against measurements give mean differences, for r²SCAN+rVV10 unless another method is named. Our marks were set beforehand. A value's is in brackets, and changes between compositions or stresses have to be within 50% of their size, with 80% going the right way.", "The polar phase's lattice constants, against measured ones of HfO2 with Ce, Y or Zr and of ZrO2: 0.6% off on 16 values (mark 1%). This met our marks.", "The HSE06 gap, against a film of Hf0.5Zr0.5O2: 6% too high on 1 value (mark 10%). This met our marks.", "The tetragonal phase's energy over the monoclinic's at 0 K, against the heats of that change in hot HfO2 and ZrO2: 28% too high on 2 values (mark 30%); the change is 98% off. This missed our marks.", "Whether the dopants with which one lab found a high remanent polarisation (Y, La, Sr, Ba, Nd, Sm and Er) favour polar over monoclinic HfO2, at 6.25%, more than those with a low one (Al, Ga, In, Mg, Co and Ni): 42 of 42 pairs go the right way. This met our marks. The order within either group wasn't tested.", "Which way HfO2's phases move with more Y, Sr, Ba, Mg or Ce, against experiment: 5 of 6 go the right way. This met our marks. The wrong one is Mg's.", "Other dopants weren't checked, nor the effects of vacancies or strain.", "VASP's r²SCAN+rVV10 differs by 6% on 23 energies (of 36 meV per formula unit on average).", "In undoped crystals, on 33 energies (of 47 meV per formula unit on average), the differences from the RPA are 6% for r²SCAN+rVV10, 33% for r²SCAN, 13% for PBEsol, 35% for LDA and 50% for HSE06.", "A doped cell's stress-free phases are searched twice, the second time harder. So a lower form may remain.", "Another quasi-random arrangement of the dopants changed 84 energies between phases by 24% on average, and 28 meV per formula unit at most."], "doubts": ["Some of these results are doubtful; see the notes after them."], "energy_over_the_polar_phase_meV_per_formula_unit": {"monoclinic (P2₁/c)": {"r²SCAN+rVV10": -75.0, "r²SCAN": -85.9, "PBEsol": -86.1, "LDA": -79.1, "HSE06": -97.3, "methods_agree_on_the_sign": "yes"}, "antipolar orthorhombic (Pbca)": {"r²SCAN+rVV10": -23.3, "r²SCAN": -21.6, "PBEsol": -21.2, "HSE06": -21.7, "methods_agree_on_the_sign": "yes among these, but there is no value in LDA"}, "tetragonal (P4₂/nmc)": {"r²SCAN+rVV10": 39.7, "r²SCAN": 27.5, "PBEsol": 36.4, "LDA": 41.0, "HSE06": 24.7, "methods_agree_on_the_sign": "yes"}, "non-polar orthorhombic (Pbcn)": {"r²SCAN+rVV10": 5.4, "r²SCAN": -35.8, "PBEsol": 11.4, "LDA": 58.5, "HSE06": -57.5, "methods_agree_on_the_sign": "no"}}, "lowest_of_these": {"r²SCAN+rVV10": "monoclinic", "r²SCAN": "monoclinic", "PBEsol": "monoclinic", "LDA": "monoclinic", "HSE06": "monoclinic"}, "changes": {"from": "Hf0.5Zr0.5O2, stress-free", "the monoclinic (P2₁/c) phase's energy over the polar phase's, in meV per formula unit": {"r²SCAN+rVV10": -36.1, "r²SCAN": -30.2, "PBEsol": -29.7, "LDA": -34.9, "HSE06": -31.7, "methods_agree_on_the_sign": "yes"}, "the antipolar orthorhombic (Pbca) phase's energy over the polar phase's, in meV per formula unit": {"r²SCAN+rVV10": -6.5, "r²SCAN": -8.6, "PBEsol": -7.2, "HSE06": -11.2, "methods_agree_on_the_sign": "yes among these, but there is no value in LDA"}, "the tetragonal (P4₂/nmc) phase's energy over the polar phase's, in meV per formula unit": {"r²SCAN+rVV10": -14.2, "r²SCAN": -28.9, "PBEsol": -14.1, "LDA": 1.8, "HSE06": -29.5, "methods_agree_on_the_sign": "too close to tell"}, "the non-polar orthorhombic (Pbcn) phase's energy over the polar phase's, in meV per formula unit": {"r²SCAN+rVV10": -82.9, "r²SCAN": -82.3, "PBEsol": -74.1, "LDA": -85.1, "HSE06": -77.0, "methods_agree_on_the_sign": "yes"}, "the polar phase's gap, in eV": {"r²SCAN+rVV10": -2.41, "r²SCAN": -2.38, "PBEsol": -2.27, "LDA": -2.36, "HSE06": -2.85, "methods_agree_on_the_sign": "yes"}, "the polar phase's last filled and first empty levels, in eV": {"HSE06": [2.47, -0.38]}}, "phases": {"polar orthorhombic (Pca2₁)": {"search": "PET-MAD relaxed 403 starts, of which 235 kept this phase, and r²SCAN+rVV10 refined 18.", "r²SCAN+rVV10": {"a_b_c_A": [5.308, 5.163, 5.106], "volume_per_cation_site_A3": 34.98, "by_element": {"Hf": {"coordination": 6.3, "bond_A": 2.14, "bader_charge_e": 2.68}, "Zr": {"coordination": 6.3, "bond_A": 2.16, "bader_charge_e": 2.64}, "O": {"coordination": 3.3, "bond_A": 2.145, "bader_charge_e": -1.35}, "Se": {"coordination": 4.1, "bond_A": 2.662, "bader_charge_e": -1.04}}, "mean_anion_shifts_from_fluorite_A": {"tetragonal_along_a": 0.388, "polar_along_c": 0.382, "antipolar_along_c": 0.389}, "rms_shift_from_the_pure_phase_A": 0.27}, "r²SCAN": {"a_b_c_A": [5.323, 5.177, 5.125]}, "PBEsol": {"a_b_c_A": [5.292, 5.161, 5.098]}, "LDA": {"a_b_c_A": [5.246, 5.123, 5.05]}, "gap_eV": {"r²SCAN+rVV10": 2.17, "r²SCAN": 2.2, "PBEsol": 1.76, "LDA": 1.69, "HSE06": 2.87}, "lowest_sites_found": [{"what": "Se", "bonded_sites": ["Hf", "Hf", "Zr"]}, {"what": "Se", "bonded_sites": ["Hf", "Zr", "Zr"]}, {"what": "Se", "bonded_sites": ["Hf", "Hf", "Zr"]}, {"what": "Se", "bonded_sites": ["Hf", "Hf", "Zr"]}]}, "monoclinic (P2₁/c)": {"search": "PET-MAD relaxed 315 starts, of which 247 kept this phase, and r²SCAN+rVV10 refined 10.", "r²SCAN+rVV10": {"a_b_c_A": [5.244, 5.206, 5.295], "angles_deg": [90.0, 90.0, 98.8], "volume_per_cation_site_A3": 35.71, "by_element": {"Hf": {"coordination": 6.7, "bond_A": 2.143, "bader_charge_e": 2.71}, "Zr": {"coordination": 6.2, "bond_A": 2.159, "bader_charge_e": 2.61}, "O": {"coordination": 3.4, "bond_A": 2.147, "bader_charge_e": -1.35}, "Se": {"coordination": 4.3, "bond_A": 2.705, "bader_charge_e": -1.04}}}, "r²SCAN": {"a_b_c_A": [5.273, 5.233, 5.295], "angles_deg": [90.0, 90.0, 99.0]}, "PBEsol": {"a_b_c_A": [5.247, 5.205, 5.281], "angles_deg": [90.0, 90.0, 99.2]}, "LDA": {"a_b_c_A": [5.196, 5.156, 5.246], "angles_deg": [90.0, 90.0, 99.1]}, "gap_eV": {"r²SCAN+rVV10": 2.04, "r²SCAN": 2.07, "PBEsol": 1.57, "LDA": 1.48, "HSE06": 2.74}, "last_filled_and_first_empty_levels'_shifts_from_the_polar_phase_eV": {"HSE06": [0.07, -0.06]}, "lowest_sites_found": [{"what": "Se", "bonded_sites": ["Zr", "Zr", "Zr"]}, {"what": "Se", "bonded_sites": ["Zr", "Zr", "Zr"]}, {"what": "Se", "bonded_sites": ["Zr", "Zr", "Zr"]}, {"what": "Se", "bonded_sites": ["Hf", "Zr", "Zr"]}]}, "antipolar orthorhombic (Pbca)": {"search": "PET-MAD relaxed 251 starts, of which 251 kept this phase, and r²SCAN+rVV10 refined 7.", "r²SCAN+rVV10": {"a_b_c_A": [5.318, 5.129, 5.115], "volume_per_cation_site_A3": 34.88, "by_element": {"Hf": {"coordination": 6.4, "bond_A": 2.143, "bader_charge_e": 2.7}, "Zr": {"coordination": 6.1, "bond_A": 2.152, "bader_charge_e": 2.62}, "O": {"coordination": 3.3, "bond_A": 2.142, "bader_charge_e": -1.35}, "Se": {"coordination": 4.1, "bond_A": 2.676, "bader_charge_e": -1.05}}}, "r²SCAN": {"a_b_c_A": [5.33, 5.142, 5.134]}, "PBEsol": {"a_b_c_A": [5.304, 5.123, 5.108]}, "gap_eV": {"r²SCAN+rVV10": 1.84, "r²SCAN": 1.85, "PBEsol": 1.49, "HSE06": 2.53}, "last_filled_and_first_empty_levels'_shifts_from_the_polar_phase_eV": {"HSE06": [0.33, -0.01]}, "lowest_sites_found": [{"what": "Se", "bonded_sites": ["Hf", "Zr", "Zr"]}, {"what": "Se", "bonded_sites": ["Zr", "Zr", "Zr"]}, {"what": "Se", "bonded_sites": ["Hf", "Zr", "Zr"]}, {"what": "Se", "bonded_sites": ["Hf", "Hf", "Zr"]}]}, "tetragonal (P4₂/nmc)": {"search": "PET-MAD relaxed 675 starts, of which 60 kept this phase, and r²SCAN+rVV10 refined 10.", "r²SCAN+rVV10": {"a_b_c_A": [5.367, 5.187, 5.148], "volume_per_cation_site_A3": 35.83, "by_element": {"Hf": {"coordination": 5.8, "bond_A": 2.111, "bader_charge_e": 2.68}, "Zr": {"coordination": 6.1, "bond_A": 2.162, "bader_charge_e": 2.64}, "O": {"coordination": 3.2, "bond_A": 2.134, "bader_charge_e": -1.35}, "Se": {"coordination": 3.9, "bond_A": 2.657, "bader_charge_e": -1.03}}, "rms_shift_from_the_pure_phase_A": 0.39, "share_of_Hf_and_Zr_with_eight_bonds_of_those_that_vacancies_allow": 0.34}, "r²SCAN": {"a_b_c_A": [5.412, 5.199, 5.167]}, "PBEsol": {"a_b_c_A": [5.346, 5.182, 5.139]}, "LDA": {"a_b_c_A": [5.28, 5.14, 5.1]}, "gap_eV": {"r²SCAN+rVV10": 2.11, "r²SCAN": 2.21, "PBEsol": 1.67, "LDA": 1.52, "HSE06": 2.86}, "last_filled_and_first_empty_levels'_shifts_from_the_polar_phase_eV": {"HSE06": [0.11, 0.09]}, "lowest_sites_found": [{"what": "Se", "bonded_sites": ["Hf", "Zr", "Zr", "Zr"]}, {"what": "Se", "bonded_sites": ["Hf", "Hf", "Zr", "Zr"]}, {"what": "Se", "bonded_sites": ["Hf", "Hf", "Zr", "Zr"]}, {"what": "Se", "bonded_sites": ["Hf", "Zr", "Zr", "Zr"]}]}, "non-polar orthorhombic (Pbcn)": {"search": "PET-MAD relaxed 251 starts, of which 250 kept this phase, and r²SCAN+rVV10 refined 16.", "r²SCAN+rVV10": {"a_b_c_A": [5.723, 5.052, 5.275], "volume_per_cation_site_A3": 38.13, "by_element": {"Hf": {"coordination": 5.5, "bond_A": 2.09, "bader_charge_e": 2.69}, "Zr": {"coordination": 5.4, "bond_A": 2.11, "bader_charge_e": 2.65}, "O": {"coordination": 2.9, "bond_A": 2.098, "bader_charge_e": -1.35}, "Se": {"coordination": 3.8, "bond_A": 2.644, "bader_charge_e": -1.07}}}, "r²SCAN": {"a_b_c_A": [5.764, 5.055, 5.293]}, "PBEsol": {"a_b_c_A": [5.718, 5.048, 5.266]}, "LDA": {"a_b_c_A": [5.563, 5.044, 5.2]}, "gap_eV": {"r²SCAN+rVV10": 2.87, "r²SCAN": 2.85, "PBEsol": 2.4, "LDA": 2.44, "HSE06": 3.64}, "last_filled_and_first_empty_levels'_shifts_from_the_polar_phase_eV": {"HSE06": [-0.52, 0.25]}, "lowest_sites_found": [{"what": "Se", "bonded_sites": ["Hf", "Hf", "Zr"]}, {"what": "Se", "bonded_sites": ["Hf", "Zr", "Zr"]}, {"what": "Se", "bonded_sites": ["Hf", "Zr", "Zr"]}, {"what": "Se", "bonded_sites": ["Hf", "Zr", "Zr"]}]}}, "r²SCAN+rVV10_structure_of_the_polar_phase": {"cell_A": [[10.616, 0.0, 0.0], [0.0, 10.326, 0.0], [0.0, 0.0, 10.213]], "fractional_positions": {"Hf": "0.0082 0.0124 0.9798; 0.0223 0.0051 0.4958; 0.9838 0.2406 0.7412; 0.0179 0.5030 0.5144; 0.9858 0.6880 0.2625; 0.2650 0.2453 0.5022; 0.2671 0.7449 0.5119; 0.4807 0.2505 0.2514; 0.4808 0.2466 0.7437; 0.5106 0.5063 0.9995; 0.5124 0.5066 0.5137; 0.4781 0.7065 0.2623; 0.7317 0.0128 0.7236; 0.7647 0.2473 0.9815; 0.7704 0.2441 0.4994; 0.7667 0.6984 0.0062", "Zr": "0.9960 0.2418 0.2524; 0.0201 0.5041 0.9929; 0.9845 0.7478 0.7528; 0.2587 0.0140 0.2542; 0.2314 0.0103 0.7451; 0.2564 0.2449 0.9976; 0.2343 0.5028 0.2551; 0.2384 0.5151 0.7546; 0.2617 0.7493 0.0070; 0.4955 0.0328 0.9836; 0.5161 0.0085 0.5023; 0.4833 0.7491 0.7569; 0.7427 0.0687 0.2318; 0.7277 0.4934 0.2638; 0.7346 0.5095 0.7468; 0.7724 0.7495 0.5141", "O": "0.1350 0.1438 0.1212; 0.1284 0.1489 0.3748; 0.1304 0.1475 0.6215; 0.1129 0.1500 0.8693; 0.0635 0.4103 0.1831; 0.1811 0.4083 0.4340; 0.0680 0.4127 0.6900; 0.1859 0.4153 0.9331; 0.1289 0.6346 0.1288; 0.1203 0.6368 0.3877; 0.1357 0.6435 0.6316; 0.1201 0.6457 0.8784; 0.1996 0.9199 0.4550; 0.0616 0.9227 0.6955; 0.1834 0.9201 0.9376; 0.3760 0.1250 0.1160; 0.3701 0.1230 0.3802; 0.3806 0.1083 0.6232; 0.3579 0.1194 0.8659; 0.3120 0.3410 0.1840; 0.4322 0.3479 0.4322; 0.3165 0.3458 0.6784; 0.4324 0.3426 0.9288; 0.3779 0.5967 0.1289; 0.3606 0.6039 0.3841; 0.3834 0.6086 0.6334; 0.3694 0.6132 0.8831; 0.3022 0.8236 0.1933; 0.4409 0.8258 0.4662; 0.3088 0.8356 0.6964; 0.4287 0.8498 0.9413; 0.6206 0.1769 0.1101; 0.6282 0.1638 0.3693; 0.6250 0.1585 0.6174; 0.6171 0.1566 0.8625; 0.5573 0.4153 0.1895; 0.6832 0.4111 0.4479; 0.5645 0.4159 0.6901; 0.6851 0.4193 0.9383; 0.6237 0.6295 0.1268; 0.6066 0.6264 0.3843; 0.6326 0.6488 0.6320; 0.6177 0.6448 0.8800; 0.6940 0.9342 0.5134; 0.5518 0.9278 0.7142; 0.8894 0.1323 0.1050; 0.8735 0.1116 0.3719; 0.8842 0.1069 0.6144; 0.8671 0.1132 0.8556; 0.8075 0.3269 0.2036; 0.9403 0.3358 0.4443; 0.8149 0.3389 0.6842; 0.9334 0.3404 0.9275; 0.8775 0.5811 0.1270; 0.8724 0.5835 0.3862; 0.8818 0.6045 0.6314; 0.8727 0.5964 0.8748; 0.9487 0.8239 0.4851; 0.8117 0.8336 0.7079; 0.9455 0.8273 0.9392", "Se": "0.0364 0.9208 0.2192; 0.5250 0.9440 0.2323; 0.7133 0.9321 0.9780; 0.7743 0.8167 0.2533"}}, "notes_on_the_results": {"doubts": ["The cell that is listed as the antipolar phase is strongly distorted, and lies 30% of the way to the polar phase.", "In LDA, the antipolar phase distorted past our own limits for counting it as that phase. It ended 0.27 Å rms from the pure antipolar phase, with 4 atoms over 0.7 Å from its sites, and 29% of the way to the polar phase.", "The cell that is listed as tetragonal is so only on average. It has distorted with the cell's own period, and only 34% of the Hf and Zr that could have eight bonds keep them. An undistorted tetragonal phase would lie higher."]}, "run_times": ["one phase's search with PET-MAD, and its r²SCAN+rVV10 relaxations in our DFT code, 10 runs (96 atoms): 1,334 to 7,146 s each on 8 vCPUs (AMD EPYC, AMD EPYC 9755, Intel Xeon).", "tighter r²SCAN+rVV10 relaxations of the phases in our DFT code, 5 runs (96 atoms): 70 to 91 s each on 8 vCPUs (AMD EPYC 9755).", "r²SCAN+rVV10 single points in our DFT code, with a search for lower electronic states and Bader charges (96 atoms): 2,126 s on 8 vCPUs (AMD EPYC 9755).", "the phases, bands and saddle relaxed again in r²SCAN, in our DFT code, with steps from PET-MAD (96 atoms): 16,673 s on 8 vCPUs (AMD EPYC 9755).", "tighter r²SCAN relaxations of the phases in our DFT code (96 atoms): 392 s on 8 vCPUs (AMD EPYC 9755).", "r²SCAN single points in our DFT code, with a search for lower electronic states (96 atoms): 1,332 s on 8 vCPUs (AMD EPYC 9755).", "the phases, bands and saddle relaxed again in PBEsol, in our DFT code, with steps from PET-MAD (96 atoms): 20,745 s on 8 vCPUs (AMD EPYC 9755).", "tighter PBEsol relaxations of the phases in our DFT code (96 atoms): 333 s on 8 vCPUs (AMD EPYC 9755).", "PBEsol single points in our DFT code, with a search for lower electronic states (96 atoms): 483 s on 8 vCPUs (AMD EPYC 9755).", "the phases, bands and saddle relaxed again in LDA, in our DFT code, with steps from PET-MAD (96 atoms): 15,817 s on 8 vCPUs (AMD EPYC 9755).", "tighter LDA relaxations of the phases in our DFT code (96 atoms): 201 s on 8 vCPUs (AMD EPYC 9755).", "LDA single points in our DFT code, with a search for lower electronic states (96 atoms): 209 s on 8 vCPUs (AMD EPYC 9755).", "HSE06 single points in our DFT code, with a search for lower electronic states, 4 runs (96 atoms): 15 to 120 s each on one H100."]}